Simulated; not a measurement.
{"formula": "Ba3AuIn2", "space_group": "C2/c", "property": "Mössbauer parameters", "of": {"nucleus": "197Au"}, "method": {"name": "r²SCAN", "program": "dft", "known_error": "Those of linear gold(I) were 11 to 38% too small, and those of square-planar gold(III) up to 1.9 mm/s off, most of all where the measured one is near zero."}, "notes": ["Spin–orbit coupling is left out, which can move the gradients at and beside Au and In. In our tests it moved some heavy elements' by next to nothing, and Bi's in Bi₂Se₃ by over half.", "The line was fitted to shifts from −1.47 to +2.45 mm/s, so one outside that range may be further off."], "values": {"sites": {"Au": {"isomer_shift_mm_per_s": null, "quadrupole_splitting_mm_per_s": -4.13, "Vzz_1e21_V_per_m2": -38.6, "asymmetry": 0.22, "Vzz_axis": "at 29° to its shortest bond (to In)"}}}, "structure": {"cell": {"a": 11.27, "b": 11.903, "c": 7.289, "beta": 107.71}, "sites": [["Ba", "4e", 0, 0.0967, 0.25], ["Ba", "8f", 0.1602, 0.3883, 0.067], ["Au", "4e", 0, 0.8089, 0.25], ["In", "8f", 0.1671, 0.3085, 0.5852]], "relaxed_in": "r²SCAN", "starting_structure": "a calculated one from the Alexandria database"}, "ground_state": {"method": "r²SCAN", "program": "dft", "energy_above_hull_meV_per_atom": 59, "magnetic_order": "none"}, "notes_on_the_results": {"notes": ["The parameters are for atoms at rest. Velocities are for the γ ray of 77.3 keV. The splitting has the sign of eQVzz, for the ground level's tabulated quadrupole moment Q of +547 mb (Stone, IAEA, INDC(NDS)-0833, 2021).", "At Au the isomer shift comes out as +5.48 mm/s.", "By Löwdin's projections in the DFT code, Au's d orbitals hold 9.70 electrons, and dxy + dx²−y² − (dxz + dyz)/2 − dz² is +0.03, with z along the axis of Vzz. These counts move charge from anions to cations, so they compare only between sites with like neighbours, and to about 0.03 electron. A positive imbalance makes Vzz more positive, but uneven p orbitals, which aren't counted, often outweigh it.", "The isomer shift is against a source in Pt, from the density at the nucleus by a straight line that is fitted to the measured shifts of 12 sites. It misses those by nearly a fifth of their range, so the shift isn't given as a value."]}, "run_times": {"this_property": ["r²SCAN single point with electric field gradients (12 atoms, 420 k-points): 2.8 min on 4 vCPUs (Intel Xeon).", "r²SCAN single point with electric field gradients on a coarser k-mesh as a check (12 atoms, 200 k-points): 46 s on 4 vCPUs (Intel Xeon).", "r²SCAN single point (12 atoms, 200 k-points): 30 s on 16 vCPUs (AMD EPYC).", "Together these used 22 vCPU-minutes."]}}